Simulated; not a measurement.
{"formula": "TiCoRhGe", "space_group": "F-43m", "property": "magnetic ground state among collinear orders", "method": {"name": "r²SCAN", "program": "dft", "known_error": "On metals of V to Ni other than oxides and halides in our tests, it told rightly whether a magnet has a net moment or is an antiferromagnet in 82 of 96, made strong magnets' net moments 14% too large on average, and gave moments to 13 of 22 that have no magnetic order. Its competing phases and elements may have used any of our builds. Put on one zero, their energies agreed within 0.13 meV per atom in nine of ten, but about one magnetic run in fifty ended in another state."}, "notes": ["The moments are spins alone, and a site's is that within a sphere whose radius is about 0.4 of its atom's shortest bond.", "The polarisation is averaged over about 0.1 eV.", "r²SCAN puts the magnetic metals Cr, Fe and Co too low in energy beside many of their compounds, so one that has been made can seem unstable, most of all where that element is among its competing phases.", "r²SCAN can give a metal moments that are too large, or that the real one lacks, and can choose the wrong order."], "caution": "Some of these results are doubtful; see the notes after them.", "values": {"magnetic_order": "ferromagnetic", "kind_of_order_is_decided_in_this_method": true, "net_moment_μB_per_formula_unit": 2.0, "magnetisation_T": 0.43, "site_moments_μB": {"Ti": 0.07, "Co": 1.62, "Rh": 0.33, "Ge": 0.05}, "spin_polarisation_at_fermi_level_percent": 100, "whole_band_gap_of_the_insulating_spin_eV": 0.91, "list_of_orders": [{"order": "parallel spins", "energy_meV_per_magnetic_atom": 0}, {"order": "spins opposed in 1/4 of the Co–Co pairs at 4.24 Å and half at 5.99 Å", "energy_meV_per_magnetic_atom": 19.4}, {"order": "spins opposed in half of the Co–Co pairs at 4.24 Å and all at 5.99 Å", "energy_meV_per_magnetic_atom": 33}, {"order": "spins opposed in 2/3 of the Co–Co pairs at 4.24 Å and 1/3 at 5.99 Å", "energy_meV_per_magnetic_atom": 37}]}, "structure": {"cell": {"a": 5.991}, "sites": [["Ti", "4a", 0, 0, 0], ["Co", "4c", 0.25, 0.25, 0.25], ["Rh", "4d", 0.75, 0.75, 0.75], ["Ge", "4b", 0.5, 0.5, 0.5]], "relaxed_in": "r²SCAN", "starting_structure": "a calculated one from the Open Quantum Materials Database"}, "ground_state": {"method": "r²SCAN", "program": "dft", "energy_above_hull_meV_per_atom": 34}, "notes_on_the_results": {"notes": ["By their coarse meshes of k-points, the list's energies can be several meV off.", "This is the lowest state found from seven collinear starts. The list's distances and energies, per Co, are from rougher runs with fewer k-points, on the structure relaxed from parallel spins. With the two compared states relaxed and with the full k-points, the best other state of short period (spins opposed in half of the pairs at 4.24 Å and all at 5.99 Å) lies 33 meV per Co higher. An order that turns over less often, as with two layers up and two down, or unevenly, as with one spin in four, lies closer to parallel spins, at +19.0 meV per Co with the full k-points, but isn't counted as the best other state. The list leaves out further states, from +42 up.", "It is a half-metal, with its gap in the minority spin."]}}